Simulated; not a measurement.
{"formula": "Sr2MgBi2", "space_group": "Cmc2_1", "property": "Seebeck coefficient against doping and temperature", "of": {"carriers": "electrons"}, "method": {"name": "Boltzmann equation at a constant relaxation time, on HSE06's bands with spin–orbit coupling, as our own script fitted them to its levels and r²SCAN's", "program": "The DFT code and BoltzTraP2 26.3.1", "known_error": "In our tests on 16 doped crystals with gaps under 1 eV in r²SCAN, it missed 66 measured coefficients by 20 μV/K in the median, and nine in ten by under 70. Our checks add no k-points between the lines that a note describes, so a value can occasionally be off by several times what they show, above all where many bands cross near an edge, as in a supercell."}, "notes": ["Each mass is that of one parabolic band with as many electrons and the same conductivity or Seebeck coefficient. Those are of the electrons alone, and count the undoped crystal's own among them.", "The values without an axis are for grains of all orientations side by side.", "While one sign of carrier conducts, the coefficient depends on how the relaxation time changes with energy, and not on its length. The second set of values has scattering in proportion to the density of states, which in doped crystals missed measurements by more, nearly always falling short, and sometimes had the wrong sign.", "Doping only moves the Fermi level in the static crystal's bands, which is crude at 10²¹ per cm³. Phonon drag and polarons are left out, and whether the crystal can be so doped or so heated isn't calculated.", "The remaining notes are on the crystal's structure and ground state.", "The ground state's two gaps alone don't show whether spin–orbit coupling has inverted the bands.", "Without spin–orbit coupling, the gap in r²SCAN+rVV10 of a compound of Pb, Bi or Po can be far wider than the real one, as it is in PbTe and Bi₂Te₃.", "With spin–orbit coupling a gap in r²SCAN+rVV10 is usually too narrow, unless the bands are inverted, so it needn't be nearer the real one than the gap without."], "caution": "Some of these results are doubtful; see the notes after them.", "values": {"net_doping_per_cm3": [1e+18, 1e+19, 1e+20, 1e+21], "seebeck_coefficient_microvolt_per_K": {"300 K": [-197, -124, -52, null], "600 K": [-373, -219, -97, null], "900 K": [-272, -285, -140, null]}, "seebeck_coefficient_with_scattering_by_density_of_states_microvolt_per_K": {"300 K": [-100, 35, -18, null], "600 K": [-220, -51, -21, null], "900 K": [-243, -124, -27, null]}, "seebeck_coefficient_by_axis_microvolt_per_K": {"a": {"300 K": [-230, -159, -60, null], "600 K": [-419, -255, -111, null], "900 K": [-344, -317, -155, null]}, "b": {"300 K": [-182, -97, -27, null], "600 K": [-332, -178, -53, null], "900 K": [-178, -231, -91, null]}, "c": {"300 K": [-183, -101, -51, null], "600 K": [-345, -196, -92, null], "900 K": [-226, -264, -132, null]}}, "conductivity_over_relaxation_time_1e18_per_ohm_m_s": {"300 K": [0.31, 1.8, 11, null], "600 K": [0.18, 1.5, 10, null], "900 K": [0.26, 1.2, 9.1, null]}, "conductivity_over_relaxation_time_by_axis_1e18_per_ohm_m_s": {"a": {"300 K": [0.29, 2.3, 19, null], "600 K": [0.23, 2.1, 18, null], "900 K": [0.37, 1.9, 16, null]}, "b": {"300 K": [0.29, 1.4, 5.4, null], "600 K": [0.14, 1.0, 4.6, null], "900 K": [0.17, 0.71, 3.9, null]}, "c": {"300 K": [0.35, 1.8, 8.1, null], "600 K": [0.18, 1.3, 7.6, null], "900 K": [0.23, 1.0, 6.9, null]}}, "undoped_seebeck_coefficient_microvolt_per_K": {"300 K": -548, "600 K": -250, "900 K": -155}, "undoped_seebeck_coefficient_with_scattering_by_density_of_states_microvolt_per_K": {"300 K": -792, "600 K": -390, "900 K": -254}, "undoped_seebeck_coefficient_by_axis_microvolt_per_K": {"a": {"300 K": -607, "600 K": -340, "900 K": -251}, "b": {"300 K": null, "600 K": -187, "900 K": -44}, "c": {"300 K": -493, "600 K": -197, "900 K": -98}}, "undoped_conductivity_over_relaxation_time_1e18_per_ohm_m_s": {"300 K": 8.2e-05, "600 K": 0.022, "900 K": 0.2}, "undoped_conductivity_over_relaxation_time_by_axis_1e18_per_ohm_m_s": {"a": {"300 K": 7e-05, "600 K": 0.026, "900 K": 0.28}, "b": {"300 K": null, "600 K": 0.018, "900 K": 0.14}, "c": {"300 K": 9.8e-05, "600 K": 0.023, "900 K": 0.19}}, "undoped_carriers_of_each_sign_per_cm3": {"300 K": 190000000000000.0, "600 K": 9e+16, "900 K": 1.1e+18}, "fermi_level_above_the_conduction_band_bottom_eV": {"300 K": [0.03, 0.12, 0.27, null], "600 K": [-0.06, 0.07, 0.26, null], "900 K": [-0.15, 0.0, 0.23, null]}, "conductivity_mass_in_electron_masses": {"300 K": [0.09, 0.15, 0.26, null], "600 K": [0.16, 0.19, 0.28, null], "900 K": [0.22, 0.24, 0.31, null]}, "seebeck_mass_in_electron_masses": {"300 K": [0.094, 0.22, 0.38, null], "600 K": [0.2, 0.26, 0.38, null], "900 K": [0.29, 0.32, 0.4, null]}, "highest_power_factor_over_relaxation_time_1e10_W_per_m_K2_s": {"300 K": 3.6, "600 K": 10, "900 K": 19}, "doping_at_that_power_factor_per_cm3": {"300 K": 4e+19, "600 K": 6e+19, "900 K": 5e+20}, "seebeck_coefficient_at_that_power_factor_microvolt_per_K": {"300 K": -87, "600 K": -126, "900 K": -78}, "with_a_coefficient_of_at_least_100_microvolt_per_K": {"highest_power_factor_over_relaxation_time_1e10_W_per_m_K2_s": {"300 K": 3.5, "900 K": 18}, "doping_at_that_power_factor_per_cm3": {"300 K": 2e+19, "900 K": 1e+20}, "seebeck_coefficient_at_that_power_factor_microvolt_per_K": {"300 K": -101, "900 K": -134}}, "gap_of_these_bands_eV": 0.47}, "structure": {"cell": {"a": 4.862, "b": 18.159, "c": 7.985}, "sites": [["Sr", "4a", 0, 0.0268, 0], ["Sr", "4a", 0, 0.2021, 0.3256], ["Mg", "4a", 0, 0.4047, 0.158], ["Bi", "4a", 0, 0.1725, 0.7499], ["Bi", "4a", 0, 0.4345, 0.7861]], "relaxed_in": "r²SCAN+rVV10", "starting_structure": "a calculated one from the Open Quantum Materials Database"}, "ground_state": {"method": "r²SCAN+rVV10", "program": "dft", "energy_above_hull_meV_per_atom": 0, "magnetic_order": "none"}, "notes_on_the_results": {"notes": ["The bands are r²SCAN's, corrected by a fit to HSE06's own levels at 42 k-points. Near the edges the fit misses a point that is left out of it by about 4 meV, on average.", "The bands have a gap of 0.47 eV, against a gap of 0.54 eV in r²SCAN with spin–orbit coupling.", "Within 0.3 eV of their bottom, the conduction bands have minima at Γ (one valley) and at the zone-boundary point k = (0, 1, 0) (one valley, 0.12 eV higher). Here k is in the reciprocal axes of the conventional cell. Valleys with a barrier of under 15 meV between them count as one. Where two bands cross, the interpolation can make the crossing look like a valley.", "The sums count the calculated bands' states within 1.2 eV of the band edges, with BoltzTraP2's limit on the Fermi function's argument (fd._FD_XMAX) set to 60. For the second set, our script finds the mean squared velocity at each energy in bins of 0.005 meV, on up to eight randomly shifted k-meshes.", "BoltzTraP2 interpolated the bands from 385 k-points that symmetry leaves distinct, and misses further points near the edges by about 1 meV. The crystal's lattice planes lie up to 9.1 Å apart, so each k-point near a band edge was put on a line of 16 across the zone, at right angles to those planes. As a check, the sums were repeated with lines of half as many, and with a Fourier series that is smoother from one line to the next, each time with other random shifts. That changes the given tables of Seebeck coefficients and conductivities by 5% or less, with a coefficient's size taken as at least 86 μV/K and at most 500. Any that it changes by over 5%, or doesn't give, is null, as is an axis's coefficient wherever its conductivity is. So is any mass or power factor that rests on one, or itself changes by over 10%, or whose best doping isn't settled.", "The undoped crystal's own electrons and holes change the coefficient by 10 μV/K or more up to 10¹⁸ per cm³ at 900 K, and the second set's often at heavier doping and lower temperature too. Those values hang on the gap, and on giving electrons and holes the same relaxation time.", "The undoped values hang on the gap, and the coefficient above all on the assumption that electrons and holes have the same relaxation time. At 300 and 600 K they hold only for a perfect crystal, since a real one's defects can outnumber so few carriers.", "A Seebeck coefficient is also null where the Fermi level would lie over 0.5 eV beyond the gap, which wasn't calculated.", "The highest power factor is sought among the dopings of 10¹⁷ to 10²¹ per cm³ that give the coefficient the carriers' own sign, and leave the Fermi level within 0.5 eV of the gap. At 900 K it is still rising at one of those limits. At 300 and 900 K its coefficient is under 100 μV/K in size, so the carriers' own conduction of heat would leave a poor thermoelectric."]}, "run_times": {"this_property": ["r²SCAN single point, 2 runs (10 atoms): 15 s (36 k-points) and 31 s (144 k-points) on 4 vCPUs (AMD EPYC).", "r²SCAN single point with band energies, 2 runs (10 atoms, 36 k-points): 18 s (bands at 8 k-points) and 35 s (bands at 48 k-points) on 4 vCPUs (AMD EPYC).", "r²SCAN+SOC single point with band energies, 6 runs (10 atoms, 36 k-points): from 18 s (bands at 12 k-points) to 49 s (bands at 79 k-points) on 16 vCPUs (AMD EPYC), summing to 3.2 min.", "Gaussian-process model of a hybrid's correction to the bands, 3 runs: 1 to 2 s each on 4 vCPUs (Intel Xeon), summing to 4 s.", "HSE06+SOC single point with band energies, 4 runs (10 atoms, 36 k-points, light settings): from 2.0 min (bands at 6 k-points) to 2.4 min (bands at 9 k-points) on 32 vCPUs (AMD EPYC), summing to 8.7 min.", "r²SCAN+SOC single point with band energies, 3 runs (10 atoms, 36 k-points, bands at 92 k-points): 72 to 85 s each on 16 vCPUs (Intel Xeon), summing to 4.0 min.", "BoltzTraP2, band interpolation and Boltzmann transport, 3 runs (10 atoms, 14 bands): from 22 s to 40 s (both of those: 385 irreducible k-points) on 4 vCPUs (AMD EPYC), summing to 94 s.", "BoltzTraP2, band interpolation and search for valleys (10 atoms, 14 bands, 115 irreducible k-points): 12 s on 4 vCPUs (AMD EPYC).", "Together these used 6.8 vCPU-hours."]}}